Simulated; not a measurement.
{"formula": "C12H13NO8", "space_group": "P-1", "property": "orbital make-up of the electronic states", "method": {"name": "r²SCAN+rVV10, with Löwdin's projections of the states", "program": "our DFT code", "known_error": "In our tests on 61 crystals, our DFT code and VASP agreed within 0.05 eV on a centre and 1 point on a share nine times in ten, but another choice of orbitals often changes a share by 10 to 60% of itself, and typically moves a centre by 0.1 eV, or by 0.3 for an early metal's d and 0.7 for a metal's p."}, "notes": ["Our DFT code projects the states on free atoms' orbitals, made orthogonal by Löwdin's method, and our own script averages over energy, so counts and shares are approximate.", "A shell's centre is the mean energy of the middle 80% of its filled states, over all its element's atoms, and its marks are the means around their 10% and 90% points. Its count includes its share of the bonds, so a formally empty shell has one too.", "What a shell has below the lowest energy that is counted, as in the 2s bands of N, O and F, is left out, so its count can be short.", "Energies are from the valence-band top, and states are counted down to −12 eV. A shell may have gaps between its marks, so its centre is a mean and needn't be a level. Weight in a distant band can pull a mark far out, and the centre too.", "The shares of the highest filled and the lowest empty state are means over any states that are degenerate with them. Those within 0.3 eV can differ, since a flatter band nearby can outweigh that state.", "The rest of the states lies in shells that aren't named, such as most elements' outer s, or in no orbital, as between the atoms.", "The remaining notes are on the crystal's structure and ground state.", "In a crystal of molecules, the gap in r²SCAN+rVV10 was typically 35 to 45% narrower than by G₀W₀ in our tests."], "structure": {"cell": {"a": 7.328, "b": 9.518, "c": 9.677, "alpha": 95.26, "beta": 96.89, "gamma": 111.75}, "sites": [["C", "2i", 0.2162, 0.3491, 0.107], ["C", "2i", 0.2388, 0.1626, 0.2633], ["C", "2i", 0.2426, 1.0017, 0.4443], ["C", "2i", 0.239, 0.2021, 0.1289], ["C", "2i", 0.2467, 0.0235, 0.2923], ["C", "2i", 0.2297, 0.621, 0.6944], ["C", "2i", 0.254, 0.1025, 0.0195], ["C", "2i", 0.2627, 0.7654, 0.1885], ["C", "2i", 0.2485, 0.1402, 0.8735], ["C", "2i", 0.2623, 0.9228, 0.1818], ["C", "2i", 0.2696, 0.967, 0.0486], ["C", "2i", 0.2595, 0.5226, 0.574], ["H", "2i", 0.0913, 0.4451, 0.8046], ["H", "2i", 0.0921, 0.6399, 0.6718], ["H", "2i", 0.1795, 0.7842, 0.3925], ["H", "2i", 0.1365, 0.4107, 0.5503], ["H", "2i", 0.2102, 0.6104, 0.9083], ["H", "2i", 0.2298, 0.2392, 0.3498], ["H", "2i", 0.2587, 0.068, 0.6842], ["H", "2i", 0.2819, 0.8906, 0.9641], ["H", "2i", 0.2689, 0.5779, 0.4798], ["H", "2i", 0.3388, 0.5144, 0.8436], ["H", "2i", 0.3523, 0.7325, 0.721], ["H", "2i", 0.3629, 0.5689, 0.1259], ["H", "2i", 0.3966, 0.5034, 0.6011], ["O", "2i", 0.0546, 0.356, 0.0752], ["O", "2i", 0.1775, 0.6873, 0.2787], ["O", "2i", 0.2024, 0.8669, 0.4808], ["O", "2i", 0.2349, 0.2587, 0.8454], ["O", "2i", 0.2554, 0.0333, 0.7805], ["O", "2i", 0.2759, 0.1135, 0.5334], ["O", "2i", 0.3424, 0.7151, 0.0991], ["O", "2i", 0.3864, 0.4689, 0.1363], ["N", "2i", 0.2178, 0.5434, 0.8218]], "relaxed_in": "r²SCAN+rVV10", "starting_structure": "a measured one from the Crystallography Open Database"}, "values": {"filled_shells": {"C 2p": {"electrons_per_atom": 2.5, "centre_eV": -4.78, "lower_mark_eV": -9.5, "upper_mark_eV": -1.0}, "H 1s": {"electrons_per_atom": 0.6, "centre_eV": -5.61, "lower_mark_eV": -9.8, "upper_mark_eV": -2.5}, "O 2p": {"electrons_per_atom": 4.7, "centre_eV": -3.22, "lower_mark_eV": -7.8, "upper_mark_eV": -0.4}, "N 2p": {"electrons_per_atom": 3.9, "centre_eV": -6.82, "lower_mark_eV": -8.8, "upper_mark_eV": -3.7}}, "shares_within_0.3_eV_of_the_valence_band_top_percent": {"O 2p": 72, "C 2p": 25, "the rest": 2}, "shares_within_0.3_eV_of_the_conduction_band_bottom_percent": {"C 2p": 73, "O 2p": 24, "the rest": 3}, "shares_of_the_highest_filled_state_percent": {"O 2p": 64, "C 2p": 33, "the rest": 2}, "shares_of_the_lowest_empty_state_percent": {"C 2p": 72, "O 2p": 24, "the rest": 4}}, "ground_state": {"method": "r²SCAN+rVV10", "program": "our DFT code", "energy_above_hull_meV_per_atom": 145, "magnetic_order": "none"}, "run_times": {"this_property": ["Our DFT code, r²SCAN+rVV10 single point with density of states (68 atoms, 36 k-points, 378-point k-mesh for the density of states): 4.0 min on 16 vCPUs (Intel Xeon)."]}}